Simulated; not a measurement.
{"formula": "Ni2GaSe3", "space_group": "Cc", "property": "plasma frequency and Fermi velocity", "method": {"name": "r²SCAN", "program": "The DFT code and BoltzTraP2 26.3.1", "known_error": "In our tests on 28 metals, its plasma frequencies missed the measured ones by 13% in the median and were mostly too high, most of all in the magnets Fe and FeSn, at 1.7 and 2.6 times the measured."}, "notes": ["BoltzTraP2 interpolated the bands from 3458 irreducible k-points. The sums over the Fermi surface are at 300 K, without spin–orbit coupling. The plasma frequency is Drude's, unscreened. All electrons are taken to have one mean free path λ, which isn't calculated. Correlations that make electrons heavier are left out.", "These are the figures of the magnetic order that is given, and can change much with that order.", "The remaining notes are on the crystal's structure and ground state.", "r²SCAN can give a metal moments that are too large, or that the real one lacks, and can choose the wrong order."], "caution": "Some of these results are doubtful; see the notes after them.", "values": {"plasma_frequency_eV": 0.29, "rms_fermi_velocity_1e5_m_per_s": 1.14, "resistivity_times_mean_free_path_1e-16_ohm_m2": 719, "lowest_plasma_frequency_eV": 0.24, "highest_plasma_frequency_eV": 0.37, "resistivity_times_mean_free_path_along_best_axis_1e-16_ohm_m2": 480, "resistivity_times_mean_free_path_along_worst_axis_1e-16_ohm_m2": null}, "structure": {"cell": {"a": 6.793, "b": 11.658, "c": 6.746, "beta": 110.59}, "sites": [["Ni", "4a", 0.0227, 0.084, 0.039], ["Ni", "4a", 0, 0.2399, 0.5], ["Ga", "4a", 0.0285, 0.4141, 0.0211], ["Se", "4a", 0.3953, 0.0892, 0.1315], ["Se", "4a", 0.3744, 0.2507, 0.6271], ["Se", "4a", 0.4069, 0.418, 0.165]], "relaxed_in": "r²SCAN", "starting_structure": "a calculated one from the Open Quantum Materials Database"}, "ground_state": {"method": "r²SCAN", "program": "dft", "energy_above_hull_meV_per_atom": 86, "magnetic_order": "antiferromagnetic"}, "notes_on_the_results": {"notes": ["The plasma frequency is 0.37 eV along b, 0.25 at 4° from c and 0.24 at 4° from the normal to the bc plane, with a root mean square of 0.29. On their own k-mesh, these sums have 0.052 states per eV and atom at the Fermi level.", "The resistivity times λ is 480 × 10⁻¹⁶ Ω m² along b, 906 at 14° from c and 1000 at 14° from the normal to the bc plane, with a harmonic mean of 719. A product of over 999 isn't given as a value, since it is only rough, and the k-mesh's noise can make it far too low.", "In this method it has few carriers, whose number rests on a slight overlap of the bands, so these figures are only rough.", "The remaining notes are on the crystal's structure and ground state.", "The ground state's bands, in r²SCAN, touch or overlap only slightly, and that functional can close a real gap."]}, "run_times": {"this_property": ["r²SCAN single point with band energies, 13 runs (12 atoms, 360 k-points, spin-polarised): from 1.9 min (bands at 148 k-points) to 4.2 min (bands at 577 k-points) on 16 vCPUs (AMD EPYC), summing to 40 min.", "BoltzTraP2, band interpolation and Boltzmann transport, 3 runs (12 atoms, 12 bands): from 4 s (148 irreducible k-points) to 10 s (1,156 irreducible k-points) on 4 vCPUs, summing to 18 s.", "BoltzTraP2, band interpolation and Boltzmann transport (12 atoms, 12 bands, 3,458 irreducible k-points): 43 s on 32 vCPUs (AMD EPYC).", "Together these used 11 vCPU-hours."]}}